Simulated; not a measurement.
{"formula": "KSrMoF6", "space_group": "P-31c", "property": "effective masses", "method": {"name": "r²SCAN+U without spin–orbit coupling or phonons, as the bare bands' conductivity masses, averaged over each edge's carriers at 300 K", "program": "The DFT code and BoltzTraP2 26.3.1"}, "notes": ["A carrier's mass is the harmonic mean over directions.", "The distance to the next band is the least at one k-point, among the states within 0.1 eV of the edge.", "A density-of-states mass is that of one band with both spins which would hold as many carriers.", "The moments are held in their order, which a real crystal may have lost at 300 K. Another order, even of nearly the same energy, can halve or double a heavy mass.", "Values are capped at 50 mₑ. A heavier mass is only rough, and the interpolation's noise can make it far too light.", "These masses can depend strongly on the U, and with the same U two codes differed by a quarter in one of our tests. Real carriers in such a crystal may hop as small polarons, which are left out.", "The remaining notes are on the crystal's structure and ground state.", "The gap in r²SCAN+U may be too narrow, but a U on Mo or W can also open a gap in a crystal that is really a metal.", "r²SCAN+U can choose the wrong magnetic order, or give one to a crystal that really has none."], "caution": "Some of these results are doubtful; see the notes after them.", "structure": {"cell": {"a": 6.181, "c": 9.786}, "sites": [["K", "2b", 0, 0, 0], ["Sr", "2c", "1/3", "2/3", 0.25], ["Mo", "2d", "2/3", "1/3", 0.25], ["F", "12i", 0.0425, 0.3854, 0.6396]], "relaxed_in": "r²SCAN+U (U = 2.7 eV on Mo)", "starting_structure": "a calculated one from the Alexandria database"}, "values": {"electron_mass_mₑ": 0.6, "electron_masses_by_direction_mₑ": {"in the ab plane": 0.61, "along c": 0.58}, "electron_density_of_states_mass_mₑ": 0.37, "effective_density_of_conduction_states_at_300_K_per_cm3": 5.7e+18, "conduction_bottom_at": "Γ", "distance_to_the_next_conduction_band_of_its_spin_eV": 1.04, "distance_to_the_conduction_bottom_of_the_other_spin_eV": 0.16, "hole_mass_mₑ": "over 50", "hole_masses_by_direction_mₑ": {"in the ab plane": "over 50", "along c": "over 50"}, "hole_density_of_states_mass_mₑ": 21, "effective_density_of_valence_states_at_300_K_per_cm3": 2.4e+21, "valence_top_at": "Γ", "distance_to_the_next_valence_band_of_its_spin_eV": 0.0, "distance_to_the_valence_top_of_the_other_spin_eV": "over 3"}, "ground_state": {"method": "r²SCAN+U", "program": "dft", "energy_above_hull_meV_per_atom": 54, "magnetic_order": "ferromagnetic", "kind_of_order_is_decided_in_this_method": false}, "notes_on_the_results": {"notes": ["Holes, whose edge lies at Γ: 53 mₑ in the ab plane and 130 along c, with a harmonic mean of 65. Their density-of-states mass, that of one band with both spins which would hold as many carriers as all their valleys do, is 21.0 mₑ. Two bands of one spin meet at the edge, to within 5 meV. The other spin's edge lies about 3.08 eV lower.", "A check of the slopes at some points suggests that the interpolation makes the holes about 12% too heavy.", "The remaining notes are on the crystal's structure and ground state.", "The magnetic order is undecided, since the lowest states are too close to rank with confidence.", "The gap depends on the order: in r²SCAN+U and on the same k-points, another state, with opposed spins and no net moment, has a gap that is 0.11 eV wider."], "on_the_method": {"known_error": "We have no test on magnets or on bands as narrow as its holes', whose masses depend strongly on the functional and the U, and whose real carriers often hop as small polarons."}}, "run_times": {"this_property": ["r²SCAN+U single point with band energies, 5 runs (18 atoms, 144 k-points, spin-polarised): from 21 s (bands at 32 k-points) to 47 s (bands at 320 k-points) on 16 vCPUs, summing to 2.4 min.", "BoltzTraP2, band interpolation and Boltzmann transport (18 atoms, 8 bands, 87 irreducible k-points): 7 s on 4 vCPUs (Intel Xeon).", "Together these used 38 vCPU-minutes."]}}